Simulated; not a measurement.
{"formula": "Sc3Ni2", "space_group": "R-3", "property": "optical response and colour of a metal", "method": {"name": "r²SCAN", "program": "dft", "known_error": "In our tests on 21 metals, its reflectance near 633 nm missed the measured one by 4 percentage points in the median, but by 19 to 28 in copper, TiN and AuAl₂, and in an earlier test by 38 in VN."}, "notes": ["The spectrum is that of independent particles, without local fields or spin–orbit coupling. The free electrons' damping isn't calculated, but taken as 0.1 eV. The transitions between bands are smeared by 0.1 eV, and their lifetimes, which would smooth peaks and dips, are left out.", "A reflectance is a flat surface's at normal incidence, and the colour is that of its mirror reflection in daylight. They and ε are means over polarisations. The film is free-standing and has that mean ε, and the sunlight is AM1.5G. The sphere is far smaller than the wavelength, and a value for a range is a mean over photon energy. The dip is the lowest clear local minimum from 390 to 750 nm, and its place is only rough.", "The lowest plasmon is taken as the first energy at which ε₁ rises through zero with an ε₂ under 2, or under 5 if that zero is sharp. The strongest peak of energy loss can lie far higher. Over 8 eV ε₁ often grazes zero, so the plasmon can be many eV wide, and another zero could have counted. Its energy hasn't been tested against measurement."], "values": {"unscreened_plasma_energy_of_free_electrons_eV": 1.75, "least_unscreened_plasma_energy_over_polarisations_eV": 1.63, "polarisation_of_plasmon_and_onset": "along c", "lowest_plasmon_eV": 13.46, "interband_onset_eV": null, "reflectance_percent": {"450 nm": 49, "550 nm": 54, "633 nm": 56, "650 nm": 56}, "permittivity_at_633_nm": {"ε1": -2.6, "ε2": 20}, "dip_in_reflectance": {"wavelength_nm": 440, "reflectance_percent": 49}, "interband_ε2": {"0.5 eV": 87, "0.75 eV": 57, "1 eV": 41, "1.25 eV": 30, "1.5 eV": 23, "2 eV": 20, "3 eV": 14, "5 eV": 5.7}, "plasmonic_quality_−ε1/ε2_at_633_nm": 0.13, "colour_CIELAB": {"L*": 79, "a*": -1, "b*": 5, "C*": 5}, "sunlight_absorbed_by_an_opaque_piece_percent": 41, "daylight_through_a_10_nm_film_percent": 26, "width_of_hyperbolic_range_eV": 0.0, "absorption_of_a_small_sphere_in_water_um2_per_um3": {"400 to 700 nm": 17, "700 to 1350 nm": 5.5}, "mean_interband_ε2_from_800_to_2500_nm": 44}, "structure": {"cell": {"a": 7.954, "c": 14.798}, "sites": [["Sc", "3a", 0, 0, 0], ["Sc", "6c", 0, 0, 0.2087], ["Sc", "18f", 0.0137, 0.2513, 0.5928], ["Ni", "18f", 0.0205, 0.6081, 0.5645]], "relaxed_in": "r²SCAN", "starting_structure": "a calculated one from the Open Quantum Materials Database"}, "ground_state": {"method": "r²SCAN", "program": "dft", "energy_above_hull_meV_per_atom": 36, "magnetic_order": "none"}, "notes_on_the_results": {"notes": ["The free electrons' plasma energy is 1.75 eV (1.6 across c and 2.0 along c). The plasmon is given for light polarised along c, where the crystal conducts best. That polarisation's ε₁ first rises through zero at 0.72 eV, but with an ε₂ of 47 that is too damped to count as a plasmon. The lowest zero that is sharp, or has little loss, is the plasmon at 13.46 eV.", "For light polarised along c, the ε₂ of the transitions between bands is already over 1 at 0.3 eV, the lowest energy that is looked at, so no onset is given. A clear window, in which it stays under 1 just above the plasmon, is looked for only where the plasmon lies under 5 eV.", "At 633 nm, depending on the polarisation, it reflects 54% across c and 60% along c, a contrast of 6 points.", "The absorption of a small sphere of it in water has no strong, clear peak between 0.5 and 5 eV, but rises to 89 μm² per μm³ by 5 eV. The sphere's plasmon needs ε₁ near −3.5 and a small ε₂.", "From 0.73 eV to 1.05 eV, ε₁ is negative for one polarisation and positive for another, and that is the widest of several such stretches. But to count as hyperbolic it has to be larger in size than ε₂ in both, and no such range is 0.05 eV wide. Within that stretch it comes nearest at 0.88 eV, where ε is −17 + 45i across c and 7.4 + 47i along c."]}, "run_times": {"this_property": ["r²SCAN single point with independent-particle optics (15 atoms, 324 k-points, 260 bands, k·p interpolation between the k-points): 75 s on 16 vCPUs (AMD EPYC)."]}}